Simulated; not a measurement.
{"formula": "EuAgIn", "space_group": "Imm2", "property": "Bader charges", "method": {"name": "r²SCAN, with Bader's analysis of the density", "program": "our DFT code", "known_error": "In our tests on over 100 crystals, our DFT code's and VASP's mean charges of an element differed by 0.01 e in the median, and by about 0.3 e at most, in perchlorates, where our DFT code's match a calculation with all the electrons."}, "notes": ["A Bader charge is not an oxidation state: in a salt it's usually smaller, and in an alloy it also counts how the atoms share the space.", "Our own script averages the atoms' charges, and gives any maximum of the density on a bond between two like atoms of a non-metal or metalloid to those atoms.", "Electrons between the atoms, as in an electride, count as an atom's unless the density has a maximum there.", "The remaining notes are on the crystal's structure and ground state.", "r²SCAN puts Eu's filled 4f levels too high, which narrows the gap of a compound of divalent Eu or closes it, and its volume can be 5% too small.", "r²SCAN can choose the wrong magnetic order in a metal."], "structure": {"cell": {"a": 4.909, "b": 7.75, "c": 8.244}, "sites": [["Eu", "2a", 0, 0, 0], ["Eu", "2b", 0, 0.5, 0.0955], ["Ag", "4d", 0, 0.2006, 0.3822], ["In", "4d", 0, 0.3072, 0.7116]], "relaxed_in": "r²SCAN", "starting_structure": "a calculated one from the Open Quantum Materials Database"}, "values": {"mean_charges_e": {"Eu": 1.28, "Ag": -0.76, "In": -0.52}, "mean_basin_volumes_Å3": {"Eu": 22.3, "Ag": 27.2, "In": 28.9}}, "ground_state": {"method": "r²SCAN", "program": "our DFT code", "energy_above_hull_meV_per_atom": 0, "magnetic_order": "antiferromagnetic"}, "run_times": {"this_property": ["Our DFT code, r²SCAN single point with Bader charges (12 atoms, 288 k-points, spin-polarised): 75 s on 16 vCPUs (Intel Xeon)."]}}